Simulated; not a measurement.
{"formula": "MgInCr4Se8", "space_group": "F-43m", "property": "band gap", "method": {"name": "HSE06, without phonons or spin–orbit coupling", "program": "dft", "known_error": "In our tests HSE06 left no gap in two magnets that are measured to have one of about 1 eV or more."}, "notes": ["The calculation keeps the crystal's symmetry, so it could miss a gap that needs orbitals or charges to order, or atoms to pair.", "The remaining notes are on the crystal's structure and ground state.", "Without a U, r²SCAN can turn an insulating sulfide or selenide with moments into a metal, as r²SCAN did GaV₄S₈ in our tests, though most such metals had no gap in HSE06 either.", "r²SCAN can give a metal moments that are too large, or that the real one lacks, and can choose the wrong order."], "structure": {"cell": {"a": 10.819}, "sites": [["Mg", "4a", 0, 0, 0], ["In", "4c", 0.25, 0.25, 0.25], ["Cr", "16e", 0.6277, 0.6277, 0.6277], ["Se", "16e", 0.3897, 0.3897, 0.3897], ["Se", "16e", 0.8633, 0.8633, 0.8633]], "relaxed_in": "r²SCAN", "starting_structure": "a guess, made by putting other elements into another crystal's structure, and relaxing or resizing it with learned potentials"}, "values": {"band_gap_eV": 0.0}, "ground_state": {"method": "r²SCAN", "program": "dft", "energy_above_hull_meV_per_atom": 12, "band_gap_eV": 0.0, "magnetic_order": "ferromagnetic"}, "notes_on_the_results": {"notes": ["Neither spin has a gap at the Fermi level in HSE06.", "The remaining notes are on the crystal's structure and ground state.", "The ground state's Fermi level lies about 0.8 eV above a gap of about 0.6 eV, with 1 electron between them for every 14 atoms."]}, "run_times": {"this_property": ["HSE06 single point with band energies (14 atoms, 4×4×4 k-mesh, bands at 2 k-points, spin-polarised): 2.1 min on 16 vCPUs (AMD EPYC).", "HSE06 single point with band energies (14 atoms, 4×4×4 k-mesh, bands at 2 k-points, spin-polarised): 3.1 min on 32 vCPUs (AMD EPYC).", "PBEsol+U single point, 6 runs (14 atoms, 2×2×2 k-mesh, spin-polarised): 10 to 18 s each on 4 vCPUs (AMD EPYC), summing to 88 s.", "PBEsol+U search for the lowest filling of the orbitals (14 atoms, 2×2×2 k-mesh, spin-polarised, light settings): 3.0 min on 4 vCPUs (AMD EPYC).", "Together these used 2.5 vCPU-hours."]}}